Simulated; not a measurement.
{"formula": "LaAlO3", "space_group": "Cmcm", "property": "point defect", "of": {"defect": "Si on Al's site", "site": ["Al", "8g", 0.1289, 0.7944, 0.25]}, "method": {"name": "r²SCAN supercell at one k-point, searched from several starting structures in PBEsol, relaxed in VASP, given its energies by single points in our DFT code, corrected for its size, and set against HSE06's band edges", "program": "VASP 6.6.1 for the supercells' structures, with our DFT code for their energies, our DFT code for the band edges and the permittivity, and pydefect 0.10.1 for the correction", "known_error": "Twenty donors' levels were 0.15 eV from measured ones on average, but the seven deeper than 0.1 eV were 0.4 off and the worst 1.4; formation energies were 0.5 eV off for Schottky and Frenkel pairs, nearly all in halides, and a like calculation of neutral oxygen vacancies was 0.8 eV off. All those tests but the oxygen vacancies' had VASP's energies for the supercells, and not our DFT code's. The cells weren't relaxed again in our DFT code, which would usually change the energies only slightly."}, "notes": ["The remaining notes are on the crystal's structure and ground state.", "The gap in r²SCAN is typically 20 to 30% too narrow, by our tests."], "caution": "Some of these results are doubtful; see the notes after them.", "structure": {"cell": {"a": 12.304, "b": 7.095, "c": 10.177}, "sites": [["La", "4a", 0, 0, 0], ["La", "8e", 0.3292, 0, 0], ["Al", "4c", 0, 0.406, 0.25], ["Al", "8g", 0.1289, 0.7944, 0.25], ["O", "4c", 0, 0.9042, 0.25], ["O", "8f", 0, 0.3118, 0.0911], ["O", "8g", 0.1191, 0.5458, 0.25], ["O", "16h", 0.1773, 0.1565, 0.5936]], "relaxed_in": "r²SCAN", "starting_structure": "a calculated one from the Alexandria database"}, "values": {"host_band_gap_eV": 6.08, "stable_charges": [1, -1], "further_charges_may_be_stable": true, "transition_levels": [{"charges": "+1/-1", "above_valence_band_eV": 5.51, "below_conduction_band_eV": 0.57}], "formation_energy_with_fermi_level_at_valence_band_top_eV": {"+1": -4.39, "-1": 6.63}, "formation_energy_with_fermi_level_in_mid_gap_eV": -1.35, "growth_for_these_energies": {"favours_the_defect": "most", "chemical_potentials_from_elements_at_0_K_eV": {"Si": 0.0, "Al": -0.94}, "in_equilibrium_with": ["elemental Si", "solid Al₂O₃ from the Materials Project", "solid La₅AlSi₂O₁₃ from the Materials Project"]}}, "ground_state": {"method": "r²SCAN", "program": "our DFT code", "energy_above_hull_meV_per_atom": 50, "magnetic_order": "none"}, "notes_on_the_results": {"notes": ["Charges from +1 to −3 were calculated, in a supercell of 90 atoms whose images lie 10.2 Å apart. There, at one mean-value k-point, away from Γ, VASP relaxed 21 defect structures with PBEsol, and then, with r²SCAN, the best at each charge that the defect held. A relaxation stops, often at its first step in the second functional, once it is predicted to gain under 4 meV more in the first or 8 meV in the second, and that gain is counted. One that runs out of steps may have up to 50 meV left. The size correction (after Kumagai and Oba) uses a static permittivity of 10.8 to 15.0 by axis. Of two sites it is on the one that is lowest at a charge of +1, by 0.09 eV in PBEsol. Its other charges were started only there, and on another site its levels may differ.", "Aligned by the mean electrostatic potential, HSE06's valence-band top lies 0.75 eV below r²SCAN's, and its conduction-band bottom 0.31 eV above r²SCAN's, whose gap is 5.02 eV with the supercell's settings. Unless it is said below, a deep level stays put while those edges move, so its depth changes by that edge's shift.", "The formation energies and levels are from single points in our DFT code with r²SCAN, at the same k-point, on the structures that VASP relaxed: the perfect cell's and the defect's at charges of +1, −1, −2 and −3, and also as the trapped electron distorts it. The elements' energies are our DFT code's too, as the chemical potentials are. The structures, the spins, the orbitals that decide which states count and the relaxation that follows a capture are VASP's. So are r²SCAN's own gap and band edges above.", "The level (+1/−1) takes more than one electron at once, but there the charge 0 lies 0.01 eV higher with its electron self-trapped (and its self-interaction taken out), so near that a negative U isn't shown.", "At a charge of +1, it has 4 O at 1.62 to 1.65 Å, where Al had 4 O at 1.73 to 1.77 Å. At a charge of −1, it has 3 O at 1.66 to 1.70 Å, where Al had 4 O at 1.73 to 1.77 Å (of which 1 O is now 2.96 Å away), and lies 0.3 Å off the site, and one O atom has moved 1.5 Å away from the defect's site. At a charge of −2, with one unpaired electron and 43% of the atoms' spin on two La, it has 3 O at 1.69 to 1.73 Å, where Al had 4 O at 1.73 to 1.77 Å (of which 1 O is now 2.90 Å away), and lies 0.3 Å off the site, and one O atom has moved 1.5 Å away from the defect's site.", "At a charge of −3 it or the atoms near it can rearrange, but the best such structure that was found misses being stable by 0.30 eV where it comes nearest: it has 3 O at 1.70 to 1.85 Å, where Al had 4 O at 1.73 to 1.77 Å (of which 1 O is now 3.29 Å away), and one O atom has moved 1.8 Å away from the defect's site.", "The following capture's numbers are only for information, and aren't settled, since one of its two states is never stable. At a charge of 0 the defect can capture a hole from the valence-band top, which frees 5.52 eV. The atoms then move, by 2.0 amu^½ Å in mass-weighted distance, and give 1.11 eV to phonons, so the emission peaks at 4.41 eV. Of that relaxation, 0.38 eV is the correction for the cell's size, mostly for the ions' polarisation beyond it. The motion and its forces are only those within the cell. By the forces that set off that motion, the phonons' mean energy is 59 meV, and so the Huang–Rhys factor is 19. That makes the band 0.60 eV wide at half its height in the cold, and 0.67 eV at 300 K. The two states' parabolas cross 4.4 eV up, which is the classical barrier to capture without light. Any error in HSE06's gap passes into these energies. This capture is at the level (+1/0), 5.52 eV above the valence-band top and 0.56 eV below the conduction-band bottom. That isn't among the levels above, since the state at a charge of 0 misses being stable by 0.01 eV where it comes nearest. In that state the electron traps itself. 96% of its orbital is on one La. The La's 8 bonds to O, of 2.35 to 2.74 Å, lengthen by between 0.06 and 0.14 Å.", "Much of the conduction-band bottom lies on La, whose 4f levels r²SCAN misplaces, so the defect's levels are less sure than usual.", "At a charge of −2 the last electron lies on the host, is repelled by the defect, and is bound by less than the conduction-band bottom moves from r²SCAN to HSE06, so that charge isn't counted. Whether a charge more negative than −1 is stable isn't known, since that turns on an energy that this method can't give.", "These numbers aren't settled, and are only for information. With the Fermi level at the valence-band top, the formation energy came out at 12.68 eV at a charge of −2 and 19.06 eV at −3. Counted from the valence-band top, the runs put the level (−1/−2) at 6.05 eV.", "With the Fermi level at the valence-band top, the formation energy is 1.12 eV at a charge of 0. By these runs that charge is never stable.", "O₂ is taken as no richer than at 1000 K and 1 bar, and all else is at 0 K. With the Fermi level less than 4.39 eV above the valence-band top its energy is below zero, so it would form until it had pushed the Fermi level back.", "Only the nearest neighbours are listed, so longer bonds may be left out. HSE06 often makes so wide a gap too narrow, by a few tenths of an eV or, in the widest, by over 2 eV, so levels may lie further from one edge or both than is given, and one just inside the true gap may be missed. The edges' error also passes into the formation energies of charged states, and of those with a shallow or localised carrier.", "The remaining notes are on the crystal's structure and ground state.", "The crystal lies 50 meV per atom above another structure of this formula, a measured one (COD 1521190) in space group R-3c."]}, "run_times": {"this_property": ["Our DFT code, r²SCAN single point (30 atoms, 24 k-points): 14 s on 4 vCPUs (AMD EPYC).", "Our DFT code, HSE06 single point with band energies (30 atoms, 18 k-points, bands at 1 k-point): 3.4 min on 16 vCPUs (AMD EPYC).", "Our DFT code, r²SCAN single point with band energies (30 atoms, 48 k-points, bands at 4 k-points): 19 s on 4 vCPUs (AMD EPYC).", "Our DFT code, r²SCAN DFPT Γ-point phonons, permittivity and Born charges with their ground state (30 atoms, 24 k-points, further k-points of its own for the field's response): 66 s on 16 vCPUs (AMD EPYC).", "pydefect, finite-size charge corrections, 30 runs: 2 to 9 s each on 4 vCPUs, summing to 88 s.", "Our DFT code, r²SCAN single point, 6 runs (90 atoms, 1 k-point): from 26 s (charged cell) to 64 s (spin-polarised, charged cell) on 4 vCPUs (Intel Xeon), summing to 3.8 min.", "Our DFT code, r²SCAN single point with band energies (30 atoms, 48 k-points, bands at 13 k-points): 30 s on 4 vCPUs (Intel Xeon).", "Its runs, timed or not, include those on the perfect crystal, and any on an element, but not those behind its hull of competing phases."]}}